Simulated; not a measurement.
{"formula": "CuAlSeS", "space_group": "I2_12_12_1", "property": "point defect", "of": {"defect": "Al on Cu's site"}, "method": {"name": "r²SCAN supercell at one k-point, searched from several starting structures in PBEsol, corrected for its size, and set against HSE06's band edges", "program": "VASP 6.6.1, with our DFT code for the band edges and the permittivity, and pydefect 0.10.1 for the correction"}, "notes": ["Charges from +2 to −4 were calculated, in a supercell of 48 atoms whose images lie 10.2 Å apart. There, at one mean-value k-point, away from Γ, VASP relaxed 28 defect structures with PBEsol, and then, with r²SCAN, the best at each charge that the defect held. A relaxation stops, often at its first step in the second functional, once it is predicted to gain under 4 meV more in the first or 8 meV in the second, and that gain is counted. One that runs out of steps may have up to 50 meV left. The size correction (after Kumagai and Oba) uses a static permittivity of 8.3 to 8.6 by axis.", "The remaining notes are on the crystal's structure and ground state.", "r²SCAN puts Cu's and Ag's filled d levels too high, so such a compound's gap is typically 0.6 to 1.1 eV too narrow, and can close."], "caution": "Some of these results are doubtful; see the notes after them.", "values": {"host_band_gap_eV": 2.62, "stable_charges": [2, 0, -1], "further_charges_may_be_stable": true, "transition_levels": [{"charges": "+2/0", "above_valence_band_eV": 1.75, "below_conduction_band_eV": 0.88}, {"charges": "0/-1", "above_valence_band_eV": 2.52, "below_conduction_band_eV": 0.1}], "formation_energy_with_fermi_level_at_valence_band_top_eV": {"+2": -0.87, "0": 2.62, "-1": 5.14, "-2": 7.8}, "formation_energy_with_fermi_level_in_mid_gap_eV": 1.75, "growth_for_these_energies": {"favours_the_defect": "most", "chemical_potentials_from_elements_at_0_K_eV": {"Al": -1.03, "Cu": 0.0}, "in_equilibrium_with": ["the phases into which the crystal would decompose, in its place", "elemental Cu", "solid CuAlSe₂ from the Materials Project", "solid CuAl₅Se₈ (structure by analogy)"]}, "opposite_growth": {"chemical_potentials_from_elements_at_0_K_eV": {"Al": -2.26, "Cu": -0.1}, "in_equilibrium_with": ["the phases into which the crystal would decompose, in its place", "solid CuAlSe₂ from the Materials Project", "solid Cu₂AlSe₃ from OQMD"], "adds_to_formation_energy_eV": 1.13}, "unpaired_electrons": {"+2": 0, "0": 0, "-1": 1}}, "structure": {"cell": {"a": 5.447, "b": 5.436, "c": 10.765}, "sites": [["Cu", "4c", 0, 0.25, 0.1395], ["Al", "4c", 0, 0.25, 0.6297], ["Se", "4b", 0.25, 0.4978, 0], ["S", "4a", 0.2614, 0, 0.25]], "relaxed_in": "r²SCAN", "starting_structure": "a calculated one from the Materials Project"}, "ground_state": {"method": "r²SCAN", "program": "our DFT code", "energy_above_hull_meV_per_atom": 9, "magnetic_order": "none"}, "notes_on_the_results": {"notes": ["Aligned by the mean electrostatic potential, HSE06's valence-band top lies 0.76 eV below r²SCAN's, and its conduction-band bottom 0.04 eV above r²SCAN's, whose gap is 1.83 eV with the supercell's settings. Unless it is said below, a deep level stays put while those edges move, so its depth changes by that edge's shift.", "The level (+2/0) takes more than one electron at once, but there the charge +1 lies 0.02 eV higher with its electron self-trapped (and its self-interaction taken out), so near that a negative U isn't shown.", "At a charge of +2, it has 2 S at 2.30 Å and 2 Se at 2.38 Å, where Cu had 2 S at 2.30 Å and 2 Se at 2.43 Å. At a charge of 0, it has 2 S at 2.38 Å, 1 Se at 2.43 Å and 2 Al at 2.75 Å, where Cu had 2 S at 2.30 Å and 2 Se at 2.43 Å (of which 1 Se is now 3.13 Å away), and lies 0.9 Å off the site. At a charge of −1, with one unpaired electron and 38% of the atoms' spin on one Al, it has 1 Cu at 2.39 Å, 2 S at 2.39 to 2.54 Å and 2 Se at 2.57 to 2.77 Å, where Cu had 2 S at 2.30 Å and 2 Se at 2.43 Å, and lies 0.5 Å off the site, and one Cu atom has moved 1.2 Å towards the defect's site.", "At a charge of −2 it or the atoms near it can rearrange, but the best such structure that was found misses being stable by 0.04 eV where it comes nearest: it has 2 S at 2.37 to 2.76 Å, 1 Cu at 2.40 Å, 1 Al at 2.60 Å and 2 Se at 2.77 to 2.98 Å, where Cu had 2 S at 2.30 Å and 2 Se at 2.43 Å, and lies 0.7 Å off the site, and one Cu atom has moved 1.2 Å towards the defect's site.", "These energies put the crystal 9 meV per atom above its competing phases of other formulas, which is within the functional's error, so it is taken as level with them, which narrows the chemical potentials' range or fixes them.", "The following capture's numbers are only for information, and aren't settled, since one of its two states is never stable. At a charge of +1 the defect can capture a hole from the valence-band top, which frees 1.76 eV. The atoms then move, by 3.3 amu^½ Å in mass-weighted distance, and give 0.67 eV to phonons, so the emission peaks at 1.09 eV. Of that relaxation, 0.08 eV is the correction for the cell's size, mostly for the ions' polarisation beyond it. The motion and its forces are only those within the cell. By the forces that set off that motion, the phonons' mean energy is 32 meV, and so the Huang–Rhys factor is 21. That makes the band 0.35 eV wide at half its height in the cold, and 0.46 eV at 300 K. The two states' parabolas cross 0.45 eV up, which is the classical barrier to capture without light. Any error in HSE06's gap passes into these energies. This capture is at the level (+2/+1), 1.76 eV above the valence-band top and 0.86 eV below the conduction-band bottom. That isn't among the levels above, since the state at a charge of +1 misses being stable by 0.02 eV where it comes nearest. In that state the electron traps itself. 30% of its orbital is on one Al, with 27% in all on two S nearby. The Al's 2 bonds to S, of 2.30 Å, lengthen by 0.15 Å, and its 2 bonds to Se, of 2.38 Å, lengthen by 0.13 Å. The Al moves 0.21 Å relative to those neighbours.", "At a charge of −4 at least one starting structure didn't settle, or rearranged the whole cell, and is left out.", "With the Fermi level at the valence-band top, the formation energy is 0.89 eV at a charge of +1, 11.44 eV at −3 and 14.69 eV at −4. By these runs those charges are never stable, and in a larger cell the defect may not keep −3 and −4.", "With the Fermi level less than 0.44 eV above the valence-band top its energy is below zero, so it would form until it had pushed the Fermi level back.", "The level (0/−1) lies so near the conduction-band bottom that the charge −1 may not be stable. Only the nearest neighbours are listed, so longer bonds may be left out. HSE06 often makes so wide a gap too narrow, by a few tenths of an eV or, in the widest, by over 2 eV, so levels may lie further from one edge or both than is given, and one just inside the true gap may be missed. The edges' error also passes into the formation energies of charged states, and of those with a shallow or localised carrier."], "on_the_method": {"known_error": "This sort of defect wasn't checked systematically, but donors' levels deeper than 0.1 eV were 0.4 eV from measured ones on average, and anion vacancies' 0.6 eV; formation energies were 0.5 eV off for Schottky and Frenkel pairs, nearly all in halides, and a like calculation of neutral oxygen vacancies was 0.8 eV off."}}, "run_times": {"this_property": ["Our DFT code, r²SCAN single point (8 atoms, 72 k-points): 6 s on 4 vCPUs (AMD EPYC 9R45).", "Our DFT code, HSE06 single point with band energies (8 atoms, 75 k-points, bands at 3 k-points): 55 s on 16 vCPUs (AMD EPYC).", "Our DFT code, r²SCAN single point with band energies (8 atoms, 128 k-points, bands at 4 k-points): 11 s on 4 vCPUs (AMD EPYC).", "Our DFT code, r²SCAN DFPT Γ-point phonons, permittivity and Born charges with their ground state (8 atoms, 96 k-points, further k-points of its own for the field's response): 32 s on 16 vCPUs (AMD EPYC).", "pydefect, finite-size charge corrections, 32 runs: 1 to 3 s each on 4 vCPUs (AMD EPYC), summing to 65 s.", "Its runs, timed or not, include those on the perfect crystal, and any on an element, but not those behind its hull of competing phases."]}}